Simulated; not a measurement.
{"formula": "Fe2P3Se", "space_group": "Pm", "property": "magnetic moments under pressure", "method": {"name": "r²SCAN, from cells of slightly less and more volume with the shape and atoms relaxed, at 0 K", "program": "dft", "known_error": "In our tests of r²SCAN on three strongly magnetic metals, the net moment's fall with pressure was within 12% of the measured one in two of them, but three times too small in YFe₂, and in 29 crystals whose d ln m/d ln V was 1 or more, another meta-GGA found no magnetic order in half, and typically differed by a factor of two in the rest."}, "notes": ["The remaining notes are on the crystal's structure and ground state.", "r²SCAN can give a metal moments that are too large, or that the real one lacks, and can choose the wrong order."], "structure": {"cell": {"a": 4.899, "b": 2.954, "c": 5.69, "beta": 90.32}, "sites": [["Fe", "1a", 0, 0, 0], ["Fe", "1b", 0.4873, 0.5, 0.5105], ["P", "1a", 0.1655, 0, 0.3773], ["P", "1a", 0.8159, 0, 0.6322], ["P", "1b", 0.2984, 0.5, 0.859], ["Se", "1b", 0.6645, 0.5, 0.1313]], "relaxed_in": "r²SCAN", "starting_structure": "a calculated one from the Open Quantum Materials Database"}, "values": {"log_moment_slope_with_log_volume": 2.83, "hydrostatic_bulk_modulus_GPa": 143}, "ground_state": {"method": "r²SCAN", "program": "dft", "energy_above_hull_meV_per_atom": 75, "magnetic_order": "ferrimagnetic"}, "notes_on_the_results": {"notes": ["With 2% less and more volume (steps of 0.02 in ln V), and the shape and atoms relaxed, in the same magnetic order, the pressure changes by +3.02 and −2.71 GPa, which is a bulk modulus of 143 GPa. Each 1% of volume changes a by 0.16%, b by 0.58% and c by 0.26%, and the angles too.", "The integral of the spin density's size, which is 0.34 μB per atom, changes by −5.23% when squeezed and by +6.08% when stretched, so d ln m/d ln V is 2.83. The net moment changes by +0.006 and −0.011 μB per formula unit."]}, "run_times": {"this_property": ["r²SCAN relaxation in a fixed cell, 7 runs (6 atoms, 1,008 k-points, spin-polarised): from 34 s (4 steps) to 58 s (2 steps) on 16 vCPUs (Intel Xeon), summing to 5.2 min."]}}